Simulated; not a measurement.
{"formula": "LaMgCuGa", "space_group": "F-43m", "property": "Bader charges", "method": {"name": "r²SCAN, with Bader's analysis of the density", "program": "our DFT code", "known_error": "In our tests on over 100 crystals, our DFT code's and VASP's mean charges of an element differed by 0.01 e in the median, and by about 0.3 e at most, in perchlorates, where our DFT code's match a calculation with all the electrons."}, "notes": ["A Bader charge is not an oxidation state: in a salt it's usually smaller, and in an alloy it also counts how the atoms share the space.", "Our own script averages the atoms' charges, and gives any maximum of the density on a bond between two like atoms of a non-metal or metalloid to those atoms.", "Electrons between the atoms, as in an electride, count as an atom's unless the density has a maximum there."], "structure": {"cell": {"a": 6.994}, "sites": [["La", "4a", 0, 0, 0], ["Mg", "4b", 0.5, 0.5, 0.5], ["Cu", "4c", 0.25, 0.25, 0.25], ["Ga", "4d", 0.75, 0.75, 0.75]], "relaxed_in": "r²SCAN", "starting_structure": "a calculated one from the Alexandria database"}, "values": {"mean_charges_e": {"La": 1.21, "Mg": 1.46, "Cu": -1.16, "Ga": -1.51}, "mean_basin_volumes_Å3": {"La": 22.6, "Mg": 7.6, "Cu": 25.1, "Ga": 30.3}}, "ground_state": {"method": "r²SCAN", "program": "our DFT code", "energy_above_hull_meV_per_atom": 106, "magnetic_order": "none"}, "run_times": {"this_property": ["Our DFT code, r²SCAN single point with Bader charges (4 atoms, 14×14×14 k-mesh): 13 s on 4 vCPUs (AMD EPYC)."]}}